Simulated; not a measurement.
{"formula": "RbAlVF6", "space_group": "Imma", "property": "band gap", "method": {"name": "HSE06, without phonons or spin–orbit coupling", "program": "dft", "known_error": "In our tests on 44 magnetic insulators of 3d metals, HSE06 missed the measured gap, mostly an edge of absorption, by 0.7 eV on average, and was usually too wide."}, "notes": ["Excitations within a partly filled d shell can absorb light far below this gap.", "Coordinates of k are in the reciprocal axes of the conventional cell.", "The remaining notes are on the crystal's structure and ground state.", "r²SCAN+U can choose the wrong magnetic order, or give one to a crystal that really has none."], "values": {"band_gap_eV": 3.55, "gap_type": "direct", "valence_top_at": "Γ", "conduction_bottom_at": "Γ", "least_direct_gap_eV": 3.55, "sizes_of_the_largest_moments_within_atomic_spheres_μB": {"V": 2.27}}, "structure": {"cell": {"a": 7.102, "b": 7.259, "c": 9.996}, "sites": [["Rb", "4e", 0, 0.25, 0.6143], ["Al", "4c", 0.25, 0.25, 0.25], ["V", "4a", 0, 0, 0], ["F", "4e", 0, 0.25, 0.2835], ["F", "4e", 0, 0.25, 0.9021], ["F", "16j", 0.2237, 0.075, 0.1249]], "relaxed_in": "r²SCAN+U (U = 1 eV on V)", "starting_structure": "a calculated one from the Alexandria database"}, "ground_state": {"method": "r²SCAN+U", "program": "dft", "energy_above_hull_meV_per_atom": 0, "band_gap_eV": 2.62, "magnetic_order": "antiferromagnetic"}, "notes_on_the_results": {"notes": ["The valence bands are as high at the zone-boundary point k = (0, 0, 1), to within 0.01 eV."]}, "run_times": {"this_property": ["HSE06 single point with band energies (18 atoms, 3×3×3 k-mesh, bands at 5 k-points, spin-polarised): 34 s on 16 vCPUs (Intel Xeon)."]}}